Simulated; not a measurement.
{"formula": "Y8PtS3", "space_group": "P6_3mc", "property": "orbital make-up of the electronic states", "method": {"name": "r²SCAN+rVV10, with Löwdin's projections of the states", "program": "our DFT code", "known_error": "In our tests on 61 crystals, our DFT code and VASP agreed within 0.05 eV on a centre and 1 point on a share nine times in ten, but another choice of orbitals often changes a share by 10 to 60% of itself, and typically moves a centre by 0.1 eV, or by 0.3 for an early metal's d and 0.7 for a metal's p."}, "notes": ["Our DFT code projects the states on free atoms' orbitals, made orthogonal by Löwdin's method, and our own script averages over energy, so counts and shares are approximate.", "A shell's centre is the mean energy of the middle 80% of its filled states, over all its element's atoms, and its marks are the means around their 10% and 90% points. Its count includes its share of the bonds, so a formally empty shell has one too.", "Energies are from the Fermi level, and states are counted down to −12 eV, or −17 for Y 4d and S 3p. A shell may have gaps between its marks, so its centre is a mean and needn't be a level. Weight in a distant band can pull a mark far out, and the centre too.", "Densities of states are of both spins, and are converged to about 5%, except beside narrow peaks and in dips. Those at the Fermi level are averaged over about 0.1 eV, so beside a steep edge they take in its tail.", "The rest of the states lies in shells that aren't named, such as most elements' outer s, or in no orbital, as between the atoms. Most metals' empty p shells aren't projected on, so their neighbours' counts and shares take in part of that weight.", "The d shell of Y is wide enough to take in part of the neighbours' states, so its weight in the filled states and at the Fermi level can be too high.", "These states are calculated without spin–orbit coupling, which would split Pt 5d."], "caution": "The crystal's structure or ground state is in some doubt; see the notes after the results.", "structure": {"cell": {"a": 7.672, "c": 12.702}, "sites": [["Y", "2a", 0, 0, 0], ["Y", "2b", "1/3", "2/3", 0.239], ["Y", "6c", 0.1589, 0.8411, 0.7453], ["Y", "6c", 0.4976, 0.5024, 0.0022], ["Pt", "2b", "1/3", "2/3", 0.6307], ["S", "6c", 0.1697, 0.8303, 0.3734]], "relaxed_in": "r²SCAN+rVV10", "starting_structure": "a calculated one from the Alexandria database"}, "values": {"filled_shells": {"Y 4d": {"electrons_per_atom": 2.0, "centre_eV": -1.98, "lower_mark_eV": -6.7, "upper_mark_eV": -0.2}, "Pt 5d": {"electrons_per_atom": 8.9, "centre_eV": -4.01, "lower_mark_eV": -4.2, "upper_mark_eV": -3.9}, "S 3p": {"electrons_per_atom": 4.6, "centre_eV": -5.16, "lower_mark_eV": -5.8, "upper_mark_eV": -3.9}}, "states_at_the_fermi_level_per_eV_per_atom": 0.61, "mean_states_per_eV_per_atom_in_ranges_from_the_fermi_level": {"−1.5 to 0 eV": 0.72, "−0.3 to 0 eV": 0.73, "0 to 0.3 eV": 0.73, "0 to 1.5 eV": 0.79}, "shares_at_the_fermi_level_percent": {"Y 4d": 82, "S 3p": 2, "Pt 5d": 2, "the rest": 14}, "states_at_the_fermi_level_per_eV_per_atom_of_its_element": {"Y 4d": 0.74, "Pt 5d": 0.15, "S 3p": 0.051}}, "ground_state": {"method": "r²SCAN+rVV10", "program": "our DFT code", "energy_above_hull_meV_per_atom": 99, "magnetic_order": "ferrimagnetic", "kind_of_order_is_decided_in_this_method": false}, "notes_on_the_results": {"notes": ["Within 1.5 eV of the Fermi level the density of states, per eV and atom and averaged over about 0.1 eV, is highest (1.13) at −0.55 eV. Within 1.5 eV of the Fermi level it is lowest (0.29) at −1.35 eV.", "The remaining notes are on the crystal's structure and ground state.", "The magnetic order is undecided, since the lowest states are too close to rank with confidence. DFT often gives a metal weak moments that the real one lacks, so this one's may not be real."]}, "run_times": {"this_property": ["Our DFT code, r²SCAN+rVV10 single point with density of states (24 atoms, 108 k-points, 600-point k-mesh for the density of states, spin-polarised): 9.3 min on 16 vCPUs (Intel Xeon)."]}}